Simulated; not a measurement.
{"formula": "BaSbO2Cl", "space_group": "Cmcm", "property": "large polarons", "method": {"name": "r²SCAN, by Fröhlich's model and Feynman's solution of it, from the band masses, the Born charges and the vibrations at Γ", "program": "dft", "known_error": "In our tests on six simple semiconductors and halides, the electrons' coupling lay within 20% of the value that follows from measurements in five (listed by Devreese, arXiv:cond-mat/0004497) and was half of it in CuCl (whose measured phonon we took from memory), and holes, edges of d or f bands and compounds of Pb, Bi or Po weren't tested."}, "notes": ["Spin–orbit coupling is left out. Where an edge is made of the levels of Sb, other than s levels, it can change that carrier's mass severalfold, and the other values change with the mass.", "Masses are in electron masses, at the polar phonons' energy from each band edge, and α is the Fröhlich coupling. The model leaves out short-range forces, which can trap a carrier whatever its α.", "Here k is in the reciprocal vectors of the cell that is given.", "The remaining notes are on the crystal's structure and ground state.", "The gap in r²SCAN is typically 20 to 30% too narrow, by our tests."], "structure": {"cell": {"a": 5.88, "b": 12.924, "c": 5.544}, "sites": [["Ba", "4c", 0, 0.1278, 0.25], ["Sb", "4c", 0, 0.4311, 0.25], ["O", "8e", 0.2837, 0, 0], ["Cl", "4c", 0, 0.7518, 0.25]], "relaxed_in": "r²SCAN", "starting_structure": "a measured one from the Crystallography Open Database"}, "values": {"electron_frohlich_coupling": 2.95, "electron_polaron_binding_meV": 126, "electron_polaron_mass_m_e": 1.5, "hole_frohlich_coupling": null, "hole_polaron_binding_meV": null, "hole_polaron_mass_m_e": null, "mean_longitudinal_polar_phonon_meV": 42}, "ground_state": {"method": "r²SCAN", "program": "dft", "energy_above_hull_meV_per_atom": 0, "magnetic_order": "none"}, "notes_on_the_results": {"notes": ["ε∞ is 3.76 and ε₀ is 10.4, and 1/ε∞ − 1/ε₀, as a mean over directions, is 0.170. The longitudinal polar modes that screen most lie between 21 and 64 meV. One mean stands for them only roughly.", "Electrons, at a point near k = (0.35, 0.06, 0): the conductivity mass is 0.80, and α uses ⟨√m⟩² = 0.85. Summed over the polar modes, α is 2.95, and with a mean phonon of 41 meV the length √(ħ/2mω) is 10.5 Å. The polaron is bound by 126 meV, and its mass is 1.5. By direction and band, the masses run from about 0.50 to 1.6 or more, so one mass stands for them only roughly.", "Holes, at the zone-boundary point k = (0.5, 0.5, 0): their bands are flat in some direction, so they have no mass, and the model doesn't apply."]}, "run_times": {"this_property": ["r²SCAN DFPT Γ-point phonons, permittivity and Born charges with their ground state (10 atoms, 48 k-points, further k-points of its own for the field's response): 26 s on 16 vCPUs (AMD EPYC).", "r²SCAN single point with band energies (10 atoms, 48 k-points, bands at 197 k-points): 11 s on 16 vCPUs (AMD EPYC).", "r²SCAN single point with band energies, 2 runs (10 atoms, 48 k-points): 6 s (bands at 1 k-point) and 16 s (bands at 91 k-points) on 4 vCPUs (AMD EPYC).", "Together these used 11 vCPU-minutes."]}}